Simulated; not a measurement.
{"series": "Core levels after a step on Mo(110), with half a layer of O in threefold hollows (2×1): TiL₄ dissociates at its bond to L", "what_changes": "the ligand L", "about": "These values are gathered from the members' own records, and the series may have further members that aren't given here. A pair of members is compared in the methods that have both. The methods disagree on it if two put it in opposite orders, each by more than any stated margin, and it's otherwise too close to tell if one is within that margin. Signs are counted likewise. A percentage is null where the mean size is within the margin. Agreement between methods doesn't show that they're right.", "quantities": [{"quantity": "Ti 2p3/2 binding energy from the Fermi level, in eV", "methods_and_checks": ["Plane-wave PAW DFT in VASP 6.6.1, as the difference of total energies with and without a core hole, corrected on a surface for the hole's periodic images. Each functional takes the same structure, which r²SCAN+rVV10 in our DFT code relaxed, mostly from a learned potential's proposal. Each element's binding energies are tied to one measured line, so the functionals' agreement on their size shows little, and it's their changes between members that test them. The runs have a frozen core, and on our test molecules r²SCAN's 2p shifts of Al, Si, P and S were on average 6 to 7% larger than all-electron PySCF's, by up to 0.6 eV, and some metals' were off by as large a share or more. A small shift whose initial- and final-state parts nearly cancel can be off by a larger one. A member with unlike atoms of an element gives the sort that its note names. Unless the quantity names an element, that atom can be of another element from one member to the next, as the one that binds comes first. Outside metals each face has its own zero, its vacuum level, so a change of binding energy between faces includes that of their potentials, and spectra wouldn't show it as it stands. Members can differ in their site and coverage, and their own records have the known errors."], "members": [{"member": "Cl", "note": "2p3/2 of Ti in Cl3Ti, bonded to 3 Cl, and to 2 O of the surface; its own record has a doubt; its sort is unchecked against measurements. The runs have no spin, and for such a Ti cases with and without spin compare poorly.", "RPBE": 455.57, "PBEsol": 455.54}, {"member": "NMe₂", "note": "2p3/2 of Ti in C6H18N3Ti, bonded to 3 N, and to 2 O of the surface; its own record has a doubt; its sort is unchecked against measurements. The runs have no spin, and for such a Ti cases with and without spin compare poorly.", "RPBE": 455.26, "PBEsol": 455.18}]}, {"quantity": "shift from the substrate's own line, of a surface atom that the species has changed, in eV", "methods_and_checks": ["Plane-wave PAW DFT in VASP 6.6.1, as the difference of total energies with and without a core hole, corrected on a surface for the hole's periodic images. Each functional takes the same structure, which r²SCAN+rVV10 in our DFT code relaxed, mostly from a learned potential's proposal. Each element's binding energies are tied to one measured line, so the functionals' agreement on their size shows little, and it's their changes between members that test them. The runs have a frozen core, and on our test molecules r²SCAN's 2p shifts of Al, Si, P and S were on average 6 to 7% larger than all-electron PySCF's, by up to 0.6 eV, and some metals' were off by as large a share or more. A small shift whose initial- and final-state parts nearly cancel can be off by a larger one. A member with unlike atoms of an element gives the sort that its note names. Unless the quantity names an element, that atom can be of another element from one member to the next, as the one that binds comes first. Outside metals each face has its own zero, its vacuum level, so a change of binding energy between faces includes that of their potentials, and spectra wouldn't show it as it stands. Members can differ in their site and coverage, and their own records have the known errors."], "members": [{"member": "Cl", "note": "3d5/2 of surface Mo bonded to O and 10 Mo, and to Cl of the species; its sort is unchecked against measurements", "r²SCAN": 0.14, "RPBE": 0.1, "PBEsol": 0.11}, {"member": "NMe₂", "note": "3d5/2 of surface Mo bonded to O and 10 Mo, and to N of the species; its sort is unchecked against measurements", "r²SCAN": 0.13, "RPBE": 0.09, "PBEsol": 0.1}], "agreement": {"margin": 0.1, "all methods": {"on_each_member's_sign": {"agree": 0, "disagree": 0, "too_close_to_tell": 2}, "on_each_pair's_order": {"agree": 0, "disagree": 0, "too_close_to_tell": 1}}, "RPBE against r²SCAN": {"on_each_member's_sign": {"agree": 0, "disagree": 0, "too_close_to_tell": 2}, "on_each_pair's_order": {"agree": 0, "disagree": 0, "too_close_to_tell": 1}, "mean_difference": -0.04, "mean_absolute_difference_as_percent_of_the_mean_size": 29.6, "mean_absolute_difference_in_changes_between_members_as_percent_of_their_mean_size": null}, "PBEsol against r²SCAN": {"on_each_member's_sign": {"agree": 1, "disagree": 0, "too_close_to_tell": 1}, "on_each_pair's_order": {"agree": 0, "disagree": 0, "too_close_to_tell": 1}, "mean_difference": -0.03, "mean_absolute_difference_as_percent_of_the_mean_size": 22.2, "mean_absolute_difference_in_changes_between_members_as_percent_of_their_mean_size": null}}}]}